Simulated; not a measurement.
{"formula": "ZrTi4S8", "space_group": "R-3m", "property": "Bader charges", "method": {"name": "r²SCAN, with Bader's analysis of the density", "program": "our DFT code", "known_error": "In our tests on over 100 crystals, our DFT code's and VASP's mean charges of an element differed by 0.01 e in the median, and by about 0.3 e at most, in perchlorates, where our DFT code's match a calculation with all the electrons."}, "notes": ["Sites are numbered by element in the order of the structure's list, and are given only where an element's atoms differ by 0.05 e or more.", "A Bader charge is not an oxidation state: in a salt it's usually smaller, and in an alloy it also counts how the atoms share the space.", "Our own script averages the atoms' charges, and gives any maximum of the density on a bond between two like atoms of a non-metal or metalloid to those atoms.", "Electrons between the atoms, as in an electride, count as an atom's unless the density has a maximum there."], "caution": "The crystal's structure or ground state is in some doubt; see the notes after the results.", "values": {"mean_charges_e": {"Zr": 2.06, "Ti": 1.75, "S": -1.13}, "charges_of_unlike_sites_e": {"S1": -1.03, "S2": -1.17}, "mean_basin_volumes_Å3": {"Zr": 12.7, "Ti": 9.2, "S": 24.5}}, "structure": {"cell": {"a": 6.912, "c": 17.806}, "sites": [["Zr", "3a", 0, 0, 0], ["Ti", "3b", 0, 0, 0.5], ["Ti", "9d", 0.5, 0, 0.5], ["S", "6c", 0, 0, 0.2436], ["S", "18h", 0.1634, 0.8366, 0.5813]], "relaxed_in": "r²SCAN", "starting_structure": "a calculated one from the Alexandria database"}, "ground_state": {"method": "r²SCAN", "program": "our DFT code", "energy_above_hull_meV_per_atom": 21, "magnetic_order": "ferromagnetic", "kind_of_order_is_decided_in_this_method": false}, "notes_on_the_results": {"notes": ["The remaining notes are on the crystal's structure and ground state.", "The magnetic order is undecided, since the lowest states are too close to rank with confidence. DFT often gives a metal weak moments that the real one lacks, so this one's may not be real."]}, "run_times": {"this_property": ["Our DFT code, r²SCAN single point with Bader charges (13 atoms, 7×7×7 k-mesh, spin-polarised): 28 s on 16 vCPUs (AMD EPYC)."]}}